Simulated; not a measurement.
{"formula": "ScCrN2", "space_group": "R-3m", "property": "magnetic ground state among collinear orders", "method": {"name": "r²SCAN", "program": "dft", "known_error": "On insulators without a U in our tests, it told rightly whether a magnet has a net moment or is an antiferromagnet in 124 of 135, missed measured ordered moments by 0.4 μB on average, and gave an order to 9 of 22 that really have none. Its competing phases and elements may have used one too. Put on one zero, their energies agreed within 0.13 meV per atom in nine of ten, but about one magnetic run in fifty ended in another state."}, "notes": ["The moments are spins alone, and a site's is that within a sphere whose radius is about 0.4 of its atom's shortest bond."], "caution": "Some of these results are doubtful; see the notes after them.", "values": {"magnetic_order": "antiferromagnetic", "kind_of_order_is_decided_in_this_method": true, "net_moment_μB_per_formula_unit": 0.0, "site_moments_μB": {"Cr": [2.31, -2.31]}, "list_of_orders": [{"order": "the ground state's order (spins opposed in 2/3 of the Cr–Cr pairs at 3.08 Å, 1/3 at 5.20 Å and 1/3 at 5.34 Å)", "energy_meV_per_magnetic_atom": -122}, {"order": "spins opposed in 2/3 of the Cr–Cr pairs at 3.08 Å, half at 5.20 Å and 1/3 at 5.34 Å", "energy_meV_per_magnetic_atom": -121}, {"order": "spins opposed in 2/3 of the Cr–Cr pairs at 3.08 Å, 2/3 at 5.20 Å and 1/3 at 5.34 Å", "energy_meV_per_magnetic_atom": -119}, {"order": "spins opposed in 2/3 of the Cr–Cr pairs at 3.08 Å, 1/3 at 5.20 Å and 2/3 at 5.34 Å", "energy_meV_per_magnetic_atom": -115}, {"order": "parallel spins", "energy_meV_per_magnetic_atom": 0}]}, "structure": {"cell": {"a": 3.064, "c": 14.709}, "sites": [["Sc", "3a", 0, 0, 0], ["Cr", "3b", 0, 0, 0.5], ["N", "6c", 0, 0, 0.2449]], "relaxed_in": "r²SCAN", "starting_structure": "a calculated one from the Alexandria database"}, "ground_state": {"method": "r²SCAN", "program": "dft", "energy_above_hull_meV_per_atom": 0}, "notes_on_the_results": {"notes": ["By their coarse meshes of k-points, the list's energies can be several meV off.", "Spins are opposed in 2/3 of the Cr–Cr pairs at 3.06 Å. The spins form (110) layers 1.5 Å apart, two up and two down.", "This is the lowest state found from ten collinear starts. The list's distances and energies, per Cr, are from rougher runs with fewer k-points, on the structure relaxed from parallel spins. With the two compared states relaxed and with the full k-points, this state lies 138 meV per Cr below parallel spins. The list leaves out further states, from −110 up. In the list, the state at 0 is a metal.", "By our own fit to the orders' energies, the Cr–Cr pairs at 3.08 Å favour opposed spins, yet this order has 1/3 of them parallel. So a non-collinear order, which this search leaves out, is likely to be lower on the undistorted crystal, although this order's distortion can make up for that.", "In its magnetic order, a distortion shifts atoms by up to 0.04 Å, which is averaged out in the structure that is given. Before that averaging, Cr has 6 N (2 at 2.10, 2 at 2.11 and 2 at 2.13 Å).", "Without a U, the gap in r²SCAN of a compound with moments on an open d shell can be several times too narrow."]}}